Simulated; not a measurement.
{"formula": "Ta4Fe5Zn", "space_group": "P4/mmm", "property": "relaxed structure and formation energy", "method": {"name": "r²SCAN", "program": "our DFT code", "known_error": "On magnetic metals in our tests, it missed measured formation enthalpies by 0.08 eV per atom and volumes by 2% on average. Its competing phases and elements may have used any of our builds. Put on one zero, their energies agreed within 0.13 meV per atom in nine of ten, but about one magnetic run in fifty ended in another state."}, "notes": ["The values with spin–orbit coupling rest on a further run, with no atom moved and the spins started along c. All the others leave it out. In our tests on six compounds, our DFT code and VASP differed by 0.01 eV per atom on average in the coupling's effect on the formation energy.", "The hull is built from a list of measured and predicted phases of these elements, in the same method. Most of those were relaxed by a learned potential and then loosely by DFT, which in a few left the potential's cell as it was.", "In our tests the cohesive energies of 22 transition metals missed by 0.4 eV per atom on average, and a compound carries its elements' errors in proportion.", "The states at the Fermi level are averaged over about 0.1 eV.", "A label such as Ta1 counts that element's sites, in the structure's order.", "The formation energy is relative to bcc Ta, ferromagnetic bcc Fe and hcp Zn.", "Our list of phases has no other structure of this formula, so none was compared.", "r²SCAN puts the magnetic metals Cr, Fe and Co too low in energy beside many of their compounds, so one that has been made can seem unstable, most of all where that element is among its competing phases. In our tests, the formation energies of CoSb, Co₂P, Zr₂Co, HfCo₂, FeGe, FeSi and Cr₃Si lay about 0.1 to 0.2 eV per atom above measured ones, but those of Pt's alloys with Cr or Fe (CrPt₃, FePt, FePt₃ and Fe₃Pt) lay about as far below.", "r²SCAN can give a metal moments that are too large, or that the real one lacks, and can choose the wrong order."], "caution": "Some of these results are doubtful; see the notes after them.", "structure": {"cell": {"a": 3.065, "c": 14.824}, "sites": [["Ta", "2g", 0, 0, 0.1036], ["Ta", "2g", 0, 0, 0.3116], ["Fe", "1c", 0.5, 0.5, 0], ["Fe", "2h", 0.5, 0.5, 0.2066], ["Fe", "2h", 0.5, 0.5, 0.406], ["Zn", "1b", 0, 0, 0.5]], "relaxed_in": "r²SCAN", "before_relaxation": {"source": "a guess, made by putting other elements into a known structure and scaling its cell", "space_group": "P4/mmm", "cell": {"a": 3.004, "c": 14.87}, "sites": [["Ta", "2g", 0, 0, 0.1005], ["Ta", "2g", 0, 0, 0.304], ["Fe", "1c", 0.5, 0.5, 0], ["Fe", "2h", 0.5, 0.5, 0.1986], ["Fe", "2h", 0.5, 0.5, 0.3897], ["Zn", "1b", 0, 0, 0.5]]}}, "values": {"formation_energy_eV_per_atom": -0.014, "energy_above_hull_meV_per_atom": 86, "cohesive_energy_eV_per_atom": 5.68, "band_gap_eV": 0.0, "states_at_fermi_level_per_eV_per_atom": 0.51, "unenhanced_sommerfeld_coefficient_mJ_per_K2_per_mol_of_atoms": 1.19, "density_g_per_cm3": 12.74, "volume_Å3_per_atom": 13.93, "magnetic_order": "antiferromagnetic", "kind_of_order_is_decided_in_this_method": true, "net_moment_μB_per_formula_unit": 0.0, "formation_energy_with_spin_orbit_eV_per_atom": -0.024, "band_gap_with_spin_orbit_eV": 0.0, "states_at_fermi_level_with_spin_orbit_per_eV_per_atom": 0.54, "dimensions_of_bonding": 3, "is_polar": false, "nearest_neighbours_Å": {"Fe–Zn": 2.58, "Ta–Fe": 2.58}, "neighbours": {"Ta1": "8 Fe (4 at 2.65 and 4 at 2.66 Å) and 6 Ta (5 at 3.07 and 1 at 3.08 Å)", "Ta2": "8 Fe (4 at 2.58 and 4 at 2.67 Å), 1 Zn at 2.79 Å and 5 Ta (4 at 3.07 and 1 at 3.08 Å)", "Fe1": "8 Ta at 2.66 Å and 6 Fe (2 at 3.06 and 4 at 3.07 Å)", "Fe2": "8 Ta (4 at 2.65 and 4 at 2.67 Å) and 6 Fe (1 at 2.96, 1 at 3.06 and 4 at 3.07 Å)", "Fe3": "4 Zn at 2.58 Å, 4 Ta at 2.58 Å and 2 Fe at 2.79 and 2.96 Å", "Zn": "8 Fe at 2.58 Å and 2 Ta at 2.79 Å"}, "shortest_distances_of_other_pairs_Å": {"Zn–Zn": 3.07}, "lowest_mixture_of_other_formulas": [{"formula": "Ta6Fe7", "space_group": "R-3m", "share_of_atoms": 0.52, "formation_energy_eV_per_atom": -0.094, "structure_is_from": "the Materials Project"}, {"formula": "TaFe2", "space_group": "P6_3/mmc", "share_of_atoms": 0.33, "formation_energy_eV_per_atom": -0.083, "structure_is_from": "the Materials Project"}, {"formula": "TaZn2", "space_group": "P6_3/mmc", "share_of_atoms": 0.15, "formation_energy_eV_per_atom": -0.16, "structure_is_from": "the Materials Project"}], "energy_above_that_mixture_meV_per_atom": 86}, "notes_on_the_results": {"notes": ["DFT reaches this structure both by itself and after a learned potential has taken the relaxation's first steps. No distortion of lower symmetry was looked for, except any that an order of spins or orbitals brings, so the crystal may be unstable against one.", "Against the structure on which the magnetic orders were first compared, the lowest one's relaxation strains the crystal by up to 1.1% and shifts atoms by up to 0.12 Å."]}, "run_times": {"relaxation_and_ground_state": ["The learned potential PET-OMat, first guess at the structure, which DFT may not use (10 atoms): 9 s on 4 vCPUs (AMD EPYC).", "Our DFT code, r²SCAN single point, 4 runs (10 atoms, spin-polarised): from 29 s to 2.7 min (both of those: 64 k-points) on 4 vCPUs (AMD EPYC), summing to 4.7 min.", "Our DFT code, r²SCAN relaxation, 6 runs (spin-polarised): from 20 s (10 atoms, 288 k-points, 6 steps) to 33 s (20 atoms, 144 k-points, 6 steps) on 16 vCPUs (AMD EPYC), summing to 2.5 min.", "Our DFT code, r²SCAN relaxation (10 atoms, 128 k-points, spin-polarised, 10 steps): 45 s on 4 vCPUs (AMD EPYC).", "Our DFT code, r²SCAN single point, 16 runs (10 atoms, light settings): from 10 s (324 k-points) to 28 s (324 k-points, spin-polarised) on 4 vCPUs (AMD EPYC), summing to 5.1 min.", "Our DFT code, r²SCAN single point, 27 runs (spin-polarised): from 9 s (20 atoms, 162 k-points, light settings) to 26 s (20 atoms, 200 k-points, light settings) on 16 vCPUs (AMD EPYC), summing to 7.9 min.", "Our DFT code, r²SCAN single point with band energies (20 atoms, 338 k-points, bands at 120 k-points, spin-polarised): 46 s on 16 vCPUs (AMD EPYC).", "Our DFT code, r²SCAN single point with density of states (20 atoms, 98 k-points, 784-point k-mesh for the density of states, spin-polarised): 29 s on 16 vCPUs (AMD EPYC).", "Our DFT code, r²SCAN+SOC single point with density of states (20 atoms, 98 k-points, 784-point k-mesh for the density of states): 1.8 min on 16 vCPUs (AMD EPYC).", "Together these used 4.3 vCPU-hours."]}}